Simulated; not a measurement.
{"formula": "Pd12PtBi3", "space_group": "P4/mmm", "property": "Bader charges", "method": {"name": "r²SCAN, with Bader's analysis of the density", "program": "our DFT code", "known_error": "In our tests on over 100 crystals, our DFT code's and VASP's mean charges of an element differed by 0.01 e in the median, and by about 0.3 e at most, in perchlorates, where our DFT code's match a calculation with all the electrons."}, "notes": ["Sites are numbered by element in the order of the structure's list, and are given only where an element's atoms differ by 0.05 e or more.", "A Bader charge is not an oxidation state: in a salt it's usually smaller, and in an alloy it also counts how the atoms share the space.", "Our own script averages the atoms' charges, and gives any maximum of the density on a bond between two like atoms of a non-metal or metalloid to those atoms.", "Electrons between the atoms, as in an electride, count as an atom's unless the density has a maximum there.", "The values leave out spin–orbit coupling."], "structure": {"cell": {"a": 4.047, "c": 16.272}, "sites": [["Pd", "1a", 0, 0, 0], ["Pd", "1b", 0, 0, 0.5], ["Pd", "2g", 0, 0, 0.2511], ["Pd", "4i", 0, 0.5, 0.118], ["Pd", "4i", 0, 0.5, 0.3737], ["Pt", "1c", 0.5, 0.5, 0], ["Bi", "1d", 0.5, 0.5, 0.5], ["Bi", "2h", 0.5, 0.5, 0.236]], "relaxed_in": "r²SCAN", "starting_structure": "a calculated one from the Alexandria database"}, "values": {"mean_charges_e": {"Pd": -0.15, "Pt": -0.3, "Bi": 0.7}, "charges_of_unlike_sites_e": {"Pd1": 0.05, "Pd2": -0.23, "Pd3": -0.22, "Pd4": -0.09, "Pd5": -0.2, "Bi1": 0.73, "Bi2": 0.68}, "mean_basin_volumes_Å3": {"Pd": 16.1, "Pt": 17.8, "Bi": 18.5}}, "ground_state": {"method": "r²SCAN", "program": "our DFT code", "energy_above_hull_meV_per_atom": 14, "magnetic_order": "none"}, "notes_on_the_results": {"notes": ["The remaining notes are on the crystal's structure and ground state.", "Spin–orbit coupling takes the ground state's density of states at the Fermi level from 0.36 to 0.47 per eV per atom."]}, "run_times": {"this_property": ["Our DFT code, r²SCAN single point with Bader charges (16 atoms, 864 k-points): 15 s on 16 vCPUs (AMD EPYC)."]}}